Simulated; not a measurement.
{"formula": "La2MgCoZn", "space_group": "P4/mmm", "property": "Bader charges", "method": {"name": "r²SCAN, with Bader's analysis of the density", "program": "our DFT code", "known_error": "In our tests on over 100 crystals, our DFT code's and VASP's mean charges of an element differed by 0.01 e in the median, and by about 0.3 e at most, in perchlorates, where our DFT code's match a calculation with all the electrons."}, "notes": ["A Bader charge is not an oxidation state: in a salt it's usually smaller, and in an alloy it also counts how the atoms share the space.", "Our own script averages the atoms' charges, and gives any maximum of the density on a bond between two like atoms of a non-metal or metalloid to those atoms.", "Electrons between the atoms, as in an electride, count as an atom's unless the density has a maximum there.", "The remaining notes are on the crystal's structure and ground state.", "r²SCAN puts the magnetic metals Cr, Fe and Co too low in energy beside many of their compounds, so one that has been made can seem unstable, most of all where that element is among its competing phases."], "structure": {"cell": {"a": 5.212, "c": 4.828}, "sites": [["La", "2e", 0, 0.5, 0.5], ["Mg", "1a", 0, 0, 0], ["Co", "1d", 0.5, 0.5, 0.5], ["Zn", "1c", 0.5, 0.5, 0]], "relaxed_in": "r²SCAN", "starting_structure": "a calculated one from the Alexandria database"}, "values": {"mean_charges_e": {"La": 0.96, "Mg": -0.39, "Co": -1.04, "Zn": -0.49}, "mean_basin_volumes_Å3": {"La": 27.6, "Mg": 31.3, "Co": 18.6, "Zn": 26.1}}, "ground_state": {"method": "r²SCAN", "program": "our DFT code", "energy_above_hull_meV_per_atom": 146, "magnetic_order": "none"}, "run_times": {"this_property": ["Our DFT code, r²SCAN single point with Bader charges (5 atoms, 640 k-points): 34 s on 4 vCPUs (Intel Xeon)."]}}